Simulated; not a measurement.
{"formula": "Y11Mg9Cu4", "space_group": "Cmmm", "property": "Bader charges", "method": {"name": "r²SCAN, with Bader's analysis of the density", "program": "our DFT code", "known_error": "In our tests on over 100 crystals, our DFT code's and VASP's mean charges of an element differed by 0.01 e in the median, and by about 0.3 e at most, in perchlorates, where our DFT code's match a calculation with all the electrons."}, "notes": ["Sites are numbered by element in the order of the structure's list, and are given only where an element's atoms differ by 0.05 e or more.", "A Bader charge is not an oxidation state: in a salt it's usually smaller, and in an alloy it also counts how the atoms share the space.", "Our own script averages the atoms' charges, and gives any maximum of the density on a bond between two like atoms of a non-metal or metalloid to those atoms.", "Electrons between the atoms, as in an electride, count as an atom's unless the density has a maximum there."], "caution": "Some of these results are doubtful; see the notes after them.", "structure": {"cell": {"a": 14.814, "b": 22.359, "c": 3.646}, "sites": [["Y", "2a", 0, 0, 0], ["Y", "4g", 0.3075, 0, 0], ["Y", "4i", 0, 0.1569, 0], ["Y", "4i", 0, 0.3701, 0], ["Y", "8p", 0.2497, 0.1679, 0], ["Mg", "2c", 0.5, 0, 0.5], ["Mg", "8q", 0.1056, 0.259, 0.5], ["Mg", "8q", 0.1466, 0.071, 0.5], ["Cu", "8q", 0.1472, 0.4018, 0.5]], "relaxed_in": "r²SCAN", "starting_structure": "a calculated one from the Alexandria database"}, "values": {"mean_charges_e": {"Y": 1.17, "Mg": null, "Cu": -2.59}, "charges_of_unlike_sites_e": {"Y1": 0.82, "Y2": 1.43, "Y3": 0.94, "Y4": 1.44, "Y5": 1.11}, "mean_basin_volumes_Å3": {"Y": 21.6, "Mg": 24.0, "Cu": 35.3}, "electrons_outside_the_atoms_per_formula_unit": null}, "ground_state": {"method": "r²SCAN", "program": "our DFT code", "energy_above_hull_meV_per_atom": 6, "magnetic_order": "antiferromagnetic", "kind_of_order_is_decided_in_this_method": false}, "notes_on_the_results": {"notes": ["The density has maxima away from the nuclei, whose 0.96 electrons per formula unit belong to no atom.", "Some are so faint that a small change of the density could remove them. Mg has −0.17 e with them and about −0.28 without, so its charge is not settled.", "The remaining notes are on the crystal's structure and ground state.", "The magnetic order is undecided, since the lowest states are too close to rank with confidence. DFT often gives a metal weak moments that the real one lacks, so this one's may not be real."]}, "run_times": {"this_property": ["Our DFT code, r²SCAN single point with Bader charges, 2 runs (48 atoms, 84 k-points, spin-polarised): 9.3 to 26 min each on 16 vCPUs (Intel Xeon)."]}}